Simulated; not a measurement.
{"formula": "Zr3RhAl3Si2", "space_group": "P-62m", "property": "electric field gradients and quadrupole couplings", "method": {"name": "r²SCAN", "program": "dft", "known_error": "In our tests on 74 crystals, 83 quadrupole couplings of various elements lay typically 10% from the measured ones, and within 25% four times in five, though small ones can be far off."}, "notes": ["The gradients are for atoms at rest. Vzz is the tensor's principal value of largest size. A coupling is the size of eQVzz/h, for the isotope's tabulated quadrupole moment Q (Stone, IAEA, INDC(NDS)-0833, 2021)."], "caution": "Some of these results are doubtful; see the notes after them.", "structure": {"cell": {"a": 6.62, "c": 3.986}, "sites": [["Zr", "3f", 0.4251, 0, 0], ["Rh", "1a", 0, 0, 0], ["Al", "3g", 0.7599, 0, 0.5], ["Si", "2d", "1/3", "2/3", 0.5]], "relaxed_in": "r²SCAN", "starting_structure": "a calculated one from the Alexandria database"}, "values": {"sites": {"Zr": {"Vzz_1e21_V_per_m2": 3.51, "asymmetry": 0.79, "isotope": "91Zr", "quadrupole_coupling_size_MHz": 14.9, "highest_NQR_line_MHz": 4.09}, "Rh": {"Vzz_1e21_V_per_m2": 0.51, "asymmetry": 0.0}, "Al": {"Vzz_1e21_V_per_m2": -2.02, "asymmetry": 0.48, "Vzz_axis": "along c", "isotope": "27Al", "quadrupole_coupling_size_MHz": 7.17, "highest_NQR_line_MHz": 2.07}, "Si": {"Vzz_1e21_V_per_m2": -2.69, "asymmetry": 0.0}}}, "ground_state": {"method": "r²SCAN", "program": "dft", "energy_above_hull_meV_per_atom": 73, "magnetic_order": "none"}, "notes_on_the_results": {"notes": ["By Löwdin's projections, Al's p orbital along the axis of Vzz holds 0.91 electrons, and the two across it 0.72 each on average. These counts move charge from anions to cations, so they compare only between sites with like neighbours, and to about 0.03 electron. In our tests an imbalance of under 0.2 electron followed the gradient poorly.", "At Zr, Rh and Si, a coarser mesh of k-points may change the gradient by up to a quarter, or by 0.04 × 10²¹ V/m² where it is small."]}, "run_times": {"this_property": ["r²SCAN single point with electric field gradients (9 atoms, 3,087 k-points): 14 s on 16 vCPUs (AMD EPYC).", "r²SCAN single point with electric field gradients (9 atoms, 1,600 k-points): 24 s on 4 vCPUs (AMD EPYC).", "r²SCAN single point (9 atoms, 832 k-points): 18 s on 4 vCPUs (AMD EPYC).", "Together these used 6.5 vCPU-minutes."]}}